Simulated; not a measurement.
{"formula": "BaCuSeF", "space_group": "P4/nmm", "property": "point defect", "of": {"defect": "Ba vacancy"}, "method": {"name": "r²SCAN supercell at one k-point, searched from several starting structures in PBEsol, corrected for its size, and set against HSE06's band edges", "program": "VASP 6.6.1, with our DFT code for the band edges and the permittivity, and pydefect 0.10.1 for the correction", "known_error": "This sort of defect wasn't checked systematically, but donors' levels deeper than 0.1 eV were 0.4 eV from measured ones on average, and anion vacancies' 0.6 eV; formation energies were 0.5 eV off for Schottky and Frenkel pairs, nearly all in halides, and a like calculation of neutral oxygen vacancies was 0.8 eV off."}, "notes": ["Charges from +2 to −2 were calculated, in a supercell of 64 atoms whose images lie 11.9 Å apart. There, at one mean-value k-point, away from Γ, VASP relaxed 13 defect structures with PBEsol, and then, with r²SCAN, the best at each charge that the defect held. A relaxation stops, often at its first step in the second functional, once it is predicted to gain under 4 meV more in the first or 8 meV in the second, and that gain is counted. One that runs out of steps may have up to 50 meV left. The size correction (after Kumagai and Oba) uses a static permittivity of 12.3 to 13.3 by axis.", "At a charge of 0 or above, the vacancy's holes can bond the anions around it in many ways. So further starting structures brought those anions together, or moved one towards the empty site. The most promising new structures, if any, were also relaxed in r²SCAN, and count where it finds them clearly lower. A still lower one isn't ruled out.", "The remaining notes are on the crystal's structure and ground state.", "r²SCAN puts Cu's and Ag's filled d levels too high, so such a compound's gap is typically 0.6 to 1.1 eV too narrow, and can close."], "caution": "Some of these results are doubtful; see the notes after them.", "values": {"host_band_gap_eV": 2.55, "stable_charges": [-1, -2], "further_charges_may_be_stable": true, "transition_levels": [{"charges": "-1/-2", "above_valence_band_eV": null, "below_conduction_band_eV": null}], "formation_energy_with_fermi_level_at_valence_band_top_eV": {"-1": null, "-2": 2.27}, "formation_energy_with_fermi_level_in_mid_gap_eV": -0.28, "growth_for_these_energies": {"favours_the_defect": "most", "chemical_potentials_from_elements_at_0_K_eV": {"Ba": -4.65}, "in_equilibrium_with": ["solid BaF₂ from the Materials Project", "solid CuSe from our own calculations"]}, "opposite_growth": {"chemical_potentials_from_elements_at_0_K_eV": {"Ba": -4.09}, "in_equilibrium_with": ["elemental Cu", "solid BaF₂ from the Materials Project", "solid BaSe from the Materials Project"], "adds_to_formation_energy_eV": 0.56}}, "structure": {"origin_choice": 2, "cell": {"a": 4.221, "c": 9.17}, "sites": [["Ba", "2c", 0.25, 0.25, 0.3288], ["Cu", "2a", 0.75, 0.25, 0], ["Se", "2c", 0.25, 0.25, 0.8483], ["F", "2b", 0.75, 0.25, 0.5]], "relaxed_in": "r²SCAN", "starting_structure": "a calculated one from the Materials Project"}, "ground_state": {"method": "r²SCAN", "program": "our DFT code", "energy_above_hull_meV_per_atom": 0, "magnetic_order": "none"}, "notes_on_the_results": {"notes": ["Aligned by the mean electrostatic potential, HSE06's valence-band top lies 0.64 eV below r²SCAN's, and its conduction-band bottom 0.16 eV above r²SCAN's, whose gap is 1.75 eV with the supercell's settings. Unless it is said below, a deep level stays put while those edges move, so its depth changes by that edge's shift.", "The level (−1/−2) isn't settled: at a charge of −1, no state was found that holds its hole, but with a calculated band mass of 1.2 free-electron masses that would be bound too tightly for a hydrogen-like model. It isn't known whether the defect can turn positive.", "At a charge of −2, its 4 nearest F (at first 2.63 Å away) move about 0.2 Å outwards.", "These further numbers aren't settled. With a calculated band mass of 1.2 free-electron masses, a hydrogen-like model would bind the hole at a charge of −1 by roughly 0.4 eV, though it doesn't hold for so tight an orbit.", "With the Fermi level at the conduction-band bottom, Cu on Ba's site and a distant vacancy of Cu together cost 0.8 eV less, so there this vacancy may turn into such a pair. Whether a charge more positive than −1 is stable isn't known, since that turns on an energy that this method can't give.", "These numbers aren't settled, and are only for information. With the Fermi level at the valence-band top, the formation energy came out at 1.92 eV or less at a charge of 0 and 2.02 eV or less at −1. A bound isn't a run's energy, but that of the next charge with a weakly bound carrier added.", "F₂ is taken as no richer than at 1000 K and 1 bar, and all else is at 0 K. With the Fermi level less than 1.41 eV below the conduction-band bottom its energy is below zero, so it would form until it had pushed the Fermi level back.", "HSE06 often makes so wide a gap too narrow, by a few tenths of an eV or, in the widest, by over 2 eV, so levels may lie further from one edge or both than is given, and one just inside the true gap may be missed. The edges' error also passes into the formation energies of charged states, and of those with a shallow or localised carrier."]}, "run_times": {"this_property": ["Our DFT code, r²SCAN single point (8 atoms, 64 k-points): 8 s on 4 vCPUs (AMD EPYC).", "Our DFT code, HSE06 single point (8 atoms, 64 k-points): 27 s on 16 vCPUs (AMD EPYC).", "Our DFT code, r²SCAN single point with band energies (8 atoms, 128 k-points, bands at 4 k-points): 11 s on 4 vCPUs (AMD EPYC).", "Our DFT code, r²SCAN DFPT Γ-point phonons, permittivity and Born charges with their ground state (8 atoms, 100 k-points, further k-points of its own for the field's response): 45 s on 16 vCPUs (AMD EPYC).", "pydefect, finite-size charge corrections, 6 runs: 2 to 3 s each on 4 vCPUs, summing to 14 s.", "Its runs, timed or not, include those on the perfect crystal, and any on an element, but not those behind its hull of competing phases."]}}